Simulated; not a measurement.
{"reaction": "SeMeCl → SeMe + Cl", "what": "Loss of Cl from chloro(methyl)selenium as a radical, in the gas", "ligands": {"Me": "methyl"}, "about": "Each species is calculated as one uncharged molecule in vacuum, in its lowest form found, whatever its form in a real solid, liquid or vapour. Molecules are chosen to fill series, and some have never been made.", "series": ["Loss of Cl from MMeCl as a radical, in the gas", "Loss of X from SeMeX as a radical, in the gas", "Loss of Cl from SeClZ as a radical, in the gas"], "method": {"program": "The DFT code, in Gaussian basis sets, with all electrons and scalar relativity (X2C).", "structures": "Shapes, conformers and spins were searched with the learned potential OrbMol-v2. The lowest few of each spin were then relaxed in PBE0-D3(BJ), which also gave the harmonic vibrations. That used x2c-TZVPPall on C and H, and the energies' basis on other atoms.", "energies": "Single points on those structures, each with a search for lower electronic states, in x2c-TZVPPall (quadruple zeta from K on) with added diffuse functions, and with no counterpoise correction. Open shells are unrestricted, and so is a singlet where that lowers it. Each species has the spin that is lowest in ωB97M-V, which is the main method. ωB97M(2) is a double hybrid.", "CCSD(T)": "On restricted Hartree–Fock orbitals, in x2c-TZVPPall, plus MP2's change on going to x2c-QZVPPall with added diffuse functions. Hf to Hg instead have cc-pwCVTZ-PP and cc-pwCVQZ-PP, with core potentials. The valence is correlated, with any shells just under it, and the rest is frozen. It isn't extrapolated to a complete basis.", "thermal_terms": "An ideal gas at 1 bar, of rigid rotors with PBE0-D3(BJ)'s unscaled harmonic vibrations. The entropy of modes under about 100 cm⁻¹ is damped by Grimme's formula. Only one conformer counts, so entropies and free energies of floppy molecules are rough. All the methods share these terms, and the spin–orbit shift.", "charges_and_bond_orders": "Intrinsic charges and spin populations come from the DFT code's own form of intrinsic atomic orbitals, and bond orders are Wiberg–Mayer indices in similar orbitals.", "spin_orbit_coupling": "Only degenerate radicals' first-order lowering is counted, from their PBE0 orbitals, or for a free atom from the DFT code's built-in PBE atom."}, "check_against_measurements": "On 36 measured main-group bond enthalpies (nearly all to H, halogens or alkyls, and none of them to Ga or In), ωB97M-V is off by a mean of 10 kJ/mol (3.1%), and passes the marks that were set beforehand. Its changes between like molecules are 18% off, and 40 of the 40 clear ones have the right sign. The other methods' mean errors are PBE0-D3(BJ) 4.7% on 39, r²SCAN-D4 5.4% on 39, ωB97M(2) 3.3%, CCSD(T) 3.3% on 38. Cases that the two ωB97M functionals were probably fitted to don't count for those.", "check_of_the_search": "Of 139 random reactions that were searched again, with 2.5 times the effort and other random starts, 0 of 263 species and 2 of 32 saddles came out over 4 kJ/mol lower. The largest fall in a barrier was 41 kJ/mol (13%). The reaction enthalpies moved by a mean of 0.1 kJ/mol (0.04%). That leaves out 1 whose repeat hadn't ended.", "products_less_reactants": {"enthalpy_at_298_K_kJ_per_mol": {"ωB97M-V": 257.0, "PBE0-D3(BJ)": 261.4, "r²SCAN-D4": 259.6, "ωB97M(2)": 257.8, "CCSD(T)": 249.8}, "agreement": "The 5 values agree on its sign. They span 12 kJ/mol, or 5% of ωB97M-V's.", "its_parts_kJ_per_mol": {"ωB97M-V electronic energy": 276.5, "spin–orbit shift": -14.0, "PBE0-D3(BJ) zero-point energy": -8.4, "heating to 298 K": 2.9}, "PBE0-D3(BJ)_entropy_at_298_K_J_per_mol_K": 117, "ωB97M-V_Gibbs_energy_at_1_bar_kJ_per_mol": {"298 K": 222, "500 K": 198, "700 K": 174}, "D3(BJ)_dispersion's_part_of_PBE0's_value_kJ_per_mol": 5.1}, "the_broken_bond_in_PBE0-D3(BJ)": {"ligand": "Cl", "distances_Å": {"Se–Cl": 2.163}, "bond_order": 0.93, "relaxed_force_constant_N_per_m": 258, "ligand's_intrinsic_charge_e": -0.23, "ligand's_Bader_charge_e": -0.37, "electronic_energy_to_part_the_unrelaxed_fragments_kJ_per_mol": 281, "their_relaxation_afterwards_kJ_per_mol": {"the rest": 0, "the ligand": 0}}, "ceilings_on_the_rate": {"method": "A rough ceiling, as no path was searched: the equilibrium constant, times the rate at which the two products would rejoin if every collision of hard spheres 5 Å across did so, and at most kT/h. A barrier to rejoining, a change of spin or the need to line up makes the real rate lower, perhaps by powers of ten. It's the forward rate alone, in the high-pressure limit, so a small molecule at a reactor's pressure can be far slower, and a surface far faster. The rates aren't checked against measurements, and an error of 10 kJ/mol changes one 8-fold at 300 °C. The methods share their entropies, whose error can be tenfold too, and isn't in the spread.", "200 °C": {"log10_of_the_rate_per_s": {"ωB97M-V": -12.4, "PBE0-D3(BJ)": -12.9, "r²SCAN-D4": -12.7, "ωB97M(2)": -12.5, "CCSD(T)": -11.6}, "spread_across_methods_in_powers_of_ten": 1.3, "in_ωB97M-V": {"set_by": "the products' parting", "ΔH_kJ_per_mol": 258, "log10_of_the_prefactor_of_exp(−ΔH/RT)_per_s": 16.1}}, "300 °C": {"log10_of_the_rate_per_s": {"ωB97M-V": -7.4, "PBE0-D3(BJ)": -7.8, "r²SCAN-D4": -7.7, "ωB97M(2)": -7.5, "CCSD(T)": -6.8}, "spread_across_methods_in_powers_of_ten": 1.1, "in_ωB97M-V": {"set_by": "the products' parting", "ΔH_kJ_per_mol": 258, "log10_of_the_prefactor_of_exp(−ΔH/RT)_per_s": 16.1}}, "400 °C": {"log10_of_the_rate_per_s": {"ωB97M-V": -4.0, "PBE0-D3(BJ)": -4.3, "r²SCAN-D4": -4.2, "ωB97M(2)": -4.0, "CCSD(T)": -3.4}, "spread_across_methods_in_powers_of_ten": 0.9, "in_ωB97M-V": {"set_by": "the products' parting", "ΔH_kJ_per_mol": 258, "log10_of_the_prefactor_of_exp(−ΔH/RT)_per_s": 16.1}}}, "species": [{"species": "SeMeCl", "name": "chloro(methyl)selenium", "formula": "CH3ClSe", "spin": "singlet", "starts_relaxed": {"by the learned potential": 24, "by DFT, until clearly higher": 3}, "in_PBE0-D3(BJ)": {"bonds_to_the_centre": [{"ligand": "Me", "count": 1, "distances_Å": {"Se–C": 1.932}, "bond_order": 1.02, "relaxed_force_constant_N_per_m": 261, "ligand's_intrinsic_charge_e": -0.04}, {"ligand": "Cl", "count": 1, "distances_Å": {"Se–Cl": 2.163}, "bond_order": 0.93, "relaxed_force_constant_N_per_m": 258, "ligand's_intrinsic_charge_e": -0.23}], "angles_degrees": {"C–Se–Cl": [98]}, "centre's_charge_e": {"intrinsic": 0.28, "Bader": 0.41}, "dipole_moment_D": 2.27, "highest_filled_level_eV": -6.54, "orbital_gap_eV": 4.58, "zero_point_energy_kJ_per_mol": 100.7, "entropy_at_298_K_J_per_mol_K": 302, "strongest_harmonic_infrared_bands_[cm⁻¹,km/mol]": [[422, 20], [905, 6], [1436, 7], [1467, 11], [3063, 5]], "atoms_Å": "Se 0.000 0.000 0.000; C -0.170 0.630 -1.818; H -1.164 1.079 -1.872; H -0.103 -0.205 -2.511; H 0.587 1.381 -2.027; Cl 1.996 -0.818 -0.163"}}, {"species": "SeMe", "name": "methylselenium", "formula": "CH3Se", "spin": "doublet", "⟨S²⟩_in_ωB97M-V": 0.753, "starts_relaxed": {"by the learned potential": 16, "by DFT, until clearly higher": 3}, "in_PBE0-D3(BJ)": {"bonds_to_the_centre": [{"ligand": "Me", "count": 1, "distances_Å": {"Se–C": 1.932}, "bond_order": 1.06, "relaxed_force_constant_N_per_m": 264, "ligand's_intrinsic_charge_e": -0.04}], "centre's_charge_e": {"intrinsic": 0.04, "Bader": 0.06}, "centre's_intrinsic_spin_population": 0.99, "dipole_moment_D": 1.49, "highest_filled_level_eV": -6.3, "orbital_gap_eV": 2.54, "zero_point_energy_kJ_per_mol": 92.3, "entropy_at_298_K_J_per_mol_K": 254, "strongest_harmonic_infrared_bands_[cm⁻¹,km/mol]": [[520, 29], [1366, 6], [1459, 12], [3056, 5], [3144, 7]], "atoms_Å": "Se 0.000 0.000 0.000; C -0.362 -0.458 -1.841; H -1.317 -0.046 -2.160; H 0.434 0.002 -2.432; H -0.327 -1.535 -1.984"}}, {"species": "Cl", "name": "chlorine atom", "formula": "Cl", "smiles": "[Cl]", "spin": "doublet", "⟨S²⟩_in_ωB97M-V": 0.752}], "run_times": ["search over shapes, conformers and spins, with the learned potential OrbMol-v2, 2 runs (5 to 6 atoms): 13 to 17 s each on 4 vCPUs (AMD EPYC, Intel Xeon).", "PBE0-D3(BJ) relaxations and vibrations, in the DFT code, 3 runs (1 to 6 atoms): 5 to 123 s each on 4 vCPUs (AMD EPYC, Intel Xeon).", "single points in four functionals, with PBE0's charges and bond orders, in the DFT code, 3 runs (1 to 6 atoms): 7 to 75 s each on 4 vCPUs (AMD EPYC, Intel Xeon).", "CCSD(T) in a triple-zeta basis, and MP2 in a quadruple-zeta one, in the DFT code (6 atoms): 18 s on 8 vCPUs (AMD EPYC).", "CCSD(T) in a triple-zeta basis, and MP2 in a quadruple-zeta one, in the DFT code, 2 runs (1 to 5 atoms): 4 to 53 s each on 4 vCPUs (AMD EPYC).", "PBE0-D3(BJ) single points of the two unrelaxed fragments, in the DFT code (5 atoms): 10 s on 4 vCPUs (AMD EPYC)."]}